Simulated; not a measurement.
{"formula": "BaLaCuSe2S", "space_group": "Cmcm", "property": "lattice thermal conductivity", "of": {"temperature_K": 600}, "method": {"name": "the phonons' Boltzmann equation with three-phonon, four-phonon and isotope scattering, and wave-like tunnelling between branches, on forces from r²SCAN+rVV10", "program": "The DFT code, phono3py 4.13 and FourPhonon 1.3, with our own scripts for the force constants", "known_error": "In our tests near 300 K, some in PBEsol, crystals that were too anharmonic for this method or had imaginary modes came out at 0.3 to 4 times the measured value."}, "notes": ["Se and S are ordered here on sites with like surroundings, over which a real sample may mix them at random. The conductivity is the ordered model's. Scattering by disorder is left out, so the disordered alloy's may be several times lower, above all where it mixes unlike masses.", "Wavevectors q are in the reciprocal axes of the conventional cell. After ≡ comes the shortest equivalent one.", "The remaining notes are on the crystal's structure and ground state.", "r²SCAN+rVV10 puts Cu's and Ag's filled d levels too high, so such a compound's gap is typically 0.6 to 1.1 eV too narrow, and can close."], "caution": "Some of these results are doubtful; see the notes after them.", "structure": {"cell": {"a": 4.225, "b": 13.765, "c": 10.831}, "sites": [["Ba", "4c", 0, 0.2652, 0.25], ["La", "4a", 0, 0, 0], ["Cu", "4c", 0, 0.5321, 0.25], ["Se", "8f", 0, 0.3573, 0.5712], ["S", "4c", 0, 0.9379, 0.25]], "relaxed_in": "r²SCAN+rVV10", "starting_structure": "a calculated one from the Open Quantum Materials Database"}, "values": {"conductivity_W_per_m_K": null}, "ground_state": {"method": "r²SCAN+rVV10", "program": "dft", "energy_above_hull_meV_per_atom": 2, "magnetic_order": "none"}, "notes_on_the_results": {"notes": ["The conductivity isn't settled, since at 600 K the calculated widths of its phonons are on average 25.1% of their frequencies, counting none as over 100%, and we trust this perturbation theory only up to 8%. Without four-phonon scattering, whose calculated rates are unsure once they are so high, the mean width would be 10.4%. The fitted force constants give no imaginary phonon.", "The solution itself came to 0.55 W/(m K), as a mean over directions. That and the figures below may be far off, and count as no values. In our tests, crystals that were too anharmonic mostly came out at 0.4 to 0.9 times their measured conductivities, but CuI at 4 times. The force constants were fitted to the forces in 118 randomly displaced supercells, with Born charges found by perturbation theory with r²SCAN.", "By direction, the solution came to 0.60 W/(m K) along a, 0.40 along b and 0.63 along c.", "The heat capacity is 1.56 MJ/(m³ K). In displacements as large as classical thermal motion's, the cubic forces are 28% of the harmonic ones. The strongest bonds set that figure, which says little of a loosely held atom. Over all the modes, most of which carry little heat, the phonons' widths are on average 25.1% of their frequencies, and would be 10.4% without four-phonon scattering. Four-phonon collisions make 27% of the scattering of those that carry the heat.", "Half of the heat is carried by phonons below 36 cm⁻¹, and nine tenths below 274, in a spectrum that reaches 307 and whose widest gap runs from 237 to 264. Half is carried by free paths of over 3.9 nm, in modes that hold 1.4% of the heat capacity. Half is carried by phonons that are faster than 1.8 km/s, and half by those that live longer than 2.3 ps. These medians follow whichever modes still carry the heat, so more scattering can raise them.", "By frequency, in steps of 50 cm⁻¹ from zero, the shares of the heat are 61, 15, 10, 2, 0 and 12%. By branch, counted from the lowest at each wavevector, the first 6 carry 26, 17, 18, 1, 1 and 1%, and the other 30 together 36%.", "These are the 8 modes with the largest shares of the heat on this mesh of 750 wavevectors, each with its number of equivalent wavevectors, its frequency, speed and lifetime, and their joint share: branch 3 at q = (0, 1/5, 0), ×2, 17 cm⁻¹, 3.5 km/s, 25 ps, 4.5%; branch 3 at q = (0, 0, 1/5), ×2, 25 cm⁻¹, 3.6 km/s, 15 ps, 3.9%; branch 1 at q = (1/15, 0, 0), ×2, 12 cm⁻¹, 2.4 km/s, 30 ps, 2.8%; branch 3 at q = (0, 1/5, 1/5), ×4, 29 cm⁻¹, 3.0 km/s, 9.0 ps, 2.6%; branch 2 at q = (0, 0, 1/5), ×2, 15 cm⁻¹, 2.3 km/s, 22 ps, 2.4%; branch 1 at q = (0, 0, 1/5), ×2, 12 cm⁻¹, 2.0 km/s, 25 ps, 2.0%; branch 1 at q = (0, 1/5, 0), ×2, 9 cm⁻¹, 1.9 km/s, 36 ps, 1.8%; branch 2 at q = (1/15, 1/5, 0), ×4, 16 cm⁻¹, 2.2 km/s, 13 ps, 1.8%. The modes nearest Γ also stand for the longer waves that the mesh misses, so their shares, and those of the lowest frequencies, depend on the mesh. The four-phonon rates are sampled at random, so the lifetime and share of a mode that is scattered mostly that way can be far off.", "It would be 45% higher without four-phonon scattering, 1% higher with one isotope of each element, and the same by relaxation times, which treat every collision as resisting the flow. Tunnelling between modes gives 32% of it, or 0.18 W/(m K), which is left out of the shares of the heat above. Our own correction for the longest sound waves, which phono3py's mesh samples poorly, gives 9% of the conductivity. In grains of 100 nm, whose walls scatter every phonon, it is 0.50 W/(m K), or 91% as much. That includes 0.18 W/(m K) of tunnelling, which was calculated again with the walls' scattering added to the modes' widths. Of the heat in those grains, tunnelling aside, half is carried below 42 cm⁻¹ and nine tenths below 278, and the lowest three branches carry 55%. With tunnelling, the conductivity within such a grain is 0.57 W/(m K) along a, 0.35 along b and 0.57 along c. Tunnelling isn't calculated again for the mean values without four-phonon scattering and with one isotope of each element, but is held at 0.18 W/(m K).", "By the fitted force constants, the lowest optical mode at Γ is 55 cm⁻¹, moving the atoms mostly along a, with 95% of its kinetic energy on Cu; and the lowest mode of the waves that double the cell, at the zone-boundary point q = (1, 0, 0) ≡ (0, 1, 0), is 14 cm⁻¹, with 43% of its kinetic energy on Ba, 30% on Se and 25% on La. Under 40 cm⁻¹ the fit can be off by tens of cm⁻¹, and can hide a weak instability. A mode can be low because its atoms are heavy, so these shares needn't show which atom is held most loosely.", "At 600 K its phonons are strongly damped. Heat then also shifts their frequencies, which is left out, and can change the value by a third or more.", "A separate calculation of its harmonic spectrum, by frozen waves, found no imaginary mode at its own wavevectors."]}, "run_times": {"this_property": ["Drawing of randomly displaced supercells: 1 s on 4 vCPUs (AMD EPYC).", "r²SCAN+rVV10 single point, 122 runs: from 9 s (36 atoms, 2×2×2 k-mesh) to 71 s (60 atoms, 24 k-points) on 16 vCPUs (AMD EPYC), summing to 42 min.", "r²SCAN DFPT permittivity and Born charges with their ground state (12 atoms, 81 k-points, further k-points of its own for the field's response): 47 s on 16 vCPUs (AMD EPYC).", "phono3py and FourPhonon, phonon Boltzmann transport with three-phonon scattering and randomly sampled four-phonon processes, after a fit of force constants to given forces (12 atoms, 750 three-phonon q-points): 3.9 min on 16 vCPUs (Intel Xeon).", "Together these used 12 vCPU-hours."]}}